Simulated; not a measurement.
{"formula": "SrAgSn", "space_group": "Pnma", "property": "orbital make-up of the electronic states", "method": {"name": "r²SCAN, with Löwdin's projections of the states", "program": "our DFT code", "known_error": "In our tests on 61 crystals, our DFT code and VASP agreed within 0.05 eV on a centre and 1 point on a share nine times in ten, but another choice of orbitals often changes a share by 10 to 60% of itself, and typically moves a centre by 0.1 eV, or by 0.3 for an early metal's d and 0.7 for a metal's p."}, "notes": ["Our DFT code projects the states on free atoms' orbitals, made orthogonal by Löwdin's method, and our own script averages over energy, so counts and shares are approximate.", "A shell's centre is the mean energy of the middle 80% of its filled states, over all its element's atoms, and its marks are the means around their 10% and 90% points. Its count includes its share of the bonds, so a formally empty shell has one too.", "Energies are from the Fermi level, and states are counted down to −12 eV, or −17 for Sn 5s and Sn 5p. A shell may have gaps between its marks, so its centre is a mean and needn't be a level. Weight in a distant band can pull a mark far out, and the centre too.", "Densities of states are of both spins, and are converged to about 5%, except beside narrow peaks and in dips. Those at the Fermi level are averaged over about 0.1 eV, so beside a steep edge they take in its tail.", "The rest of the states lies in shells that aren't named, such as most elements' outer s, or in no orbital, as between the atoms. Most metals' empty p shells aren't projected on, so their neighbours' counts and shares take in part of that weight.", "The empty d shell of Sr is projected on for the shares, and not for the counts.", "The d shell of Sr is wide enough to take in part of the neighbours' states, so its weight at the Fermi level can be too high.", "These states are calculated without spin–orbit coupling, which would split Sn 5p."], "caution": "The crystal's structure or ground state is in some doubt; see the notes after the results.", "values": {"filled_shells": {"Ag 4d": {"electrons_per_atom": 9.8, "centre_eV": -4.8, "lower_mark_eV": -5.1, "upper_mark_eV": -4.2}, "Sn 5s": {"electrons_per_atom": 1.7, "centre_eV": -7.14, "lower_mark_eV": -8.1, "upper_mark_eV": -3.0}, "Sn 5p": {"electrons_per_atom": 3.7, "centre_eV": -1.7, "lower_mark_eV": -4.5, "upper_mark_eV": -0.3}}, "states_at_the_fermi_level_per_eV_per_atom": 0.54, "mean_states_per_eV_per_atom_in_ranges_from_the_fermi_level": {"−1.5 to 0 eV": 0.6, "−0.3 to 0 eV": 0.55, "0 to 0.3 eV": 0.43, "0 to 1.5 eV": 0.25}, "shares_at_the_fermi_level_percent": {"Sn 5p": 56, "Sr 4d": 30, "Ag 4d": 6, "Sn 5s": 2, "the rest": 6}, "states_at_the_fermi_level_per_eV_per_atom_of_its_element": {"Sr 4d": 0.49, "Ag 4d": 0.095, "Sn 5s": 0.026, "Sn 5p": 0.9}}, "structure": {"cell": {"a": 7.957, "b": 4.891, "c": 8.384}, "sites": [["Sr", "4c", 0.0046, 0.25, 0.2036], ["Ag", "4c", 0.3119, 0.25, 0.9172], ["Sn", "4c", 0.1944, 0.25, 0.5892]], "relaxed_in": "r²SCAN", "starting_structure": "a calculated one from the Open Quantum Materials Database"}, "ground_state": {"method": "r²SCAN", "program": "our DFT code", "energy_above_hull_meV_per_atom": 33, "magnetic_order": "none"}, "notes_on_the_results": {"notes": ["Within 1.5 eV of the Fermi level the density of states, per eV and atom and averaged over about 0.1 eV, is highest (0.71) at −0.75 eV. It stays above half of that from −1.73 to +0.28 eV, which reaches beyond those 1.5 eV. Within 1.5 eV of the Fermi level it is lowest (0.086) at +1.20 eV.", "The remaining notes are on the crystal's structure and ground state.", "The crystal lies 33 meV per atom above another structure of this formula, one built by analogy with a form of EuAgSn, in space group Imm2."]}, "run_times": {"this_property": ["Our DFT code, r²SCAN single point with density of states, 2 runs (12 atoms, 175 k-points, 1,008-point k-mesh for the density of states): 66 s to 2.2 min each on 16 vCPUs (Intel Xeon).", "Of these, the runs added for the analysis of the shells (methods run: r²SCAN) used 35 vCPU-minutes.", "Of these, the runs added for the analysis of the Fermi level (methods run: r²SCAN) used 18 vCPU-minutes.", "A calculation may also rest on runs that weren't added for it."]}}